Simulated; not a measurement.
{"formula": "BaFeB", "space_group": "P4/nmm", "property": "relaxed structure and formation energy", "method": {"name": "r²SCAN+rVV10", "program": "dft", "known_error": "On layered crystals in our tests, it missed measured formation enthalpies by 0.08 eV per atom and volumes by 1.9% on average. Its competing phases and elements may have used any of our builds. Put on one zero, their energies agreed within 0.13 meV per atom in nine of ten, but about one magnetic run in fifty ended in another state."}, "notes": ["A learned potential took the relaxation's first steps, and DFT finished it. No distortion of lower symmetry was looked for, except any that an order of spins or orbitals brings, so the crystal may be unstable against one.", "The hull is built from a list of measured and predicted phases of these elements, in the same method. Most of those were relaxed by a learned potential and then loosely by DFT, which in a few left the potential's cell as it was.", "In our tests the cohesive energies of 22 transition metals missed by 0.4 eV per atom on average, and a compound carries its elements' errors in proportion.", "The states at the Fermi level are averaged over about 0.1 eV.", "The formation energy is relative to bcc Ba, ferromagnetic bcc Fe and α-rhombohedral B.", "Our list of phases has no other structure of this formula, so none was compared.", "r²SCAN puts the magnetic metals Cr, Fe and Co too low in energy beside many of their compounds, so one that has been made can seem unstable, most of all where that element is among its competing phases. In our tests, the formation energies of CoSb, Co₂P, Zr₂Co, HfCo₂, FeGe, FeSi and Cr₃Si lay about 0.1 to 0.2 eV per atom above measured ones, but those of Pt's alloys with Cr or Fe (CrPt₃, FePt, FePt₃ and Fe₃Pt) lay about as far below.", "r²SCAN+rVV10 can give a metal moments that are too large, or that the real one lacks, and can choose the wrong order."], "structure": {"origin_choice": 2, "cell": {"a": 3.719, "c": 9.584}, "sites": [["Ba", "2c", 0.25, 0.25, 0.2844], ["Fe", "2a", 0.75, 0.25, 0], ["B", "2c", 0.25, 0.25, 0.9256]], "relaxed_in": "r²SCAN+rVV10", "before_relaxation": {"source": "a guess, made by putting other elements into a known structure and scaling its cell", "space_group": "P4/nmm", "origin_choice": 2, "cell": {"a": 3.866, "c": 8.98}, "sites": [["Ba", "2c", 0.25, 0.25, 0.2725], ["Fe", "2a", 0.75, 0.25, 0], ["B", "2c", 0.25, 0.25, 0.9386]]}}, "values": {"formation_energy_eV_per_atom": -0.036, "energy_above_hull_meV_per_atom": 193, "cohesive_energy_eV_per_atom": 4.52, "band_gap_eV": 0.0, "states_at_fermi_level_per_eV_per_atom": 0.61, "unenhanced_sommerfeld_coefficient_mJ_per_K2_per_mol_of_atoms": 1.45, "density_g_per_cm3": 5.11, "volume_Å3_per_atom": 22.1, "magnetic_order": "antiferromagnetic", "kind_of_order_is_decided_in_this_method": true, "net_moment_μB_per_formula_unit": 0.0, "dimensions_of_bonding": 2, "is_polar": false, "nearest_neighbours_Å": {"Fe–B": 1.99, "Ba–Fe": 3.3}, "neighbours": {"Ba": "4 Fe at 3.30 Å, 5 B (4 at 3.31 and 1 at 3.44 Å) and 4 Ba at 3.72 Å", "Fe": "4 B at 1.99 Å, 4 Fe at 2.63 Å and 4 Ba at 3.30 Å", "B": "4 Fe at 1.99 Å and 4 Ba at 3.31 Å [BFe₄Ba₄ square antiprism]"}, "lowest_mixture_of_other_formulas": [{"formula": "Fe2B", "space_group": "I4/mcm", "share_of_atoms": 0.5, "formation_energy_eV_per_atom": -0.257, "structure_is_from": "the Materials Project"}, {"formula": "Ba", "share_of_atoms": 0.306}, {"formula": "BaB6", "space_group": "Pm-3m", "share_of_atoms": 0.194, "formation_energy_eV_per_atom": -0.515, "structure_is_from": "the Materials Project"}], "energy_above_that_mixture_meV_per_atom": 193}, "notes_on_the_results": {"notes": ["The strongest bonds, judged by their lengths, form layers, and the shortest contact between those is Ba–Ba at 4.90 Å."]}, "run_times": {"relaxation_and_ground_state": ["The learned potential PET-OMat, first guess at the structure, which DFT may not use (6 atoms): 7 s on 4 vCPUs (AMD EPYC).", "r²SCAN+rVV10 single point, 10 runs: from 7 s (6 atoms, 256 k-points, light settings) to 20 s (6 atoms, 256 k-points, spin-polarised, light settings) on 4 vCPUs (AMD EPYC), summing to 2.4 min.", "r²SCAN+rVV10 single point, 9 runs (spin-polarised, light settings): from 6 s (12 atoms, 128 k-points) to 18 s (24 atoms, 98 k-points) on 16 vCPUs (AMD EPYC), summing to 1.9 min.", "r²SCAN+rVV10 relaxation, 9 runs (spin-polarised): from 14 s (6 atoms, 256 k-points, 12 steps) to 32 s (12 atoms, 128 k-points, 11 steps) on 16 vCPUs (AMD EPYC), summing to 2.8 min.", "r²SCAN+rVV10 single point with band energies (12 atoms, 392 k-points, bands at 100 k-points, spin-polarised): 26 s on 16 vCPUs (AMD EPYC).", "Together these used 92 vCPU-minutes."]}}